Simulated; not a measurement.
{"formula": "RbTmZnBr6", "space_group": "P312", "property": "point defect", "of": {"defect": "Br vacancy"}, "method": {"name": "r²SCAN+rVV10 supercell at one k-point, searched from several starting structures in PBEsol, corrected for its size, and set against HSE06's band edges", "program": "VASP 6.6.1, with our DFT code for the band edges and the permittivity, and pydefect 0.10.1 for the correction", "known_error": "Seven anion vacancies' levels were 0.6 eV from measured ones on average; formation energies were 0.5 eV off for Schottky and Frenkel pairs, nearly all in halides, and a like calculation of neutral oxygen vacancies was 0.8 eV off."}, "notes": ["Charges from +1 to −1 were calculated, in a supercell of 54 atoms whose images lie 12.0 Å apart. There, at one mean-value k-point, away from Γ, VASP relaxed eight defect structures with PBEsol, and then, with r²SCAN+rVV10, the best at each charge that the defect held. A relaxation stops, often at its first step in the second functional, once it is predicted to gain under 4 meV more in the first or 8 meV in the second, and that gain is counted. One that runs out of steps may have up to 50 meV left. The size correction (after Kumagai and Oba) uses a static permittivity of 5.0 to 8.7 by axis.", "The remaining notes are on the crystal's structure and ground state.", "Tm is calculated as trivalent, with its 4f electrons held in the core, so their moment and levels are left out. Its PAW file is pslibrary's, regenerated with an added f projector that was set by agreement with VASP.", "Tm's empty 4f level may really lie below the conduction band, and narrow the gap.", "The gap in r²SCAN+rVV10 is usually too narrow, unless a real 4f level lies inside it."], "caution": "Some of these results are doubtful; see the notes after them.", "structure": {"cell": {"a": 6.927, "c": 7.468}, "sites": [["Rb", "1a", 0, 0, 0], ["Tm", "1d", "1/3", "2/3", 0.5], ["Zn", "1f", "2/3", "1/3", 0.5], ["Br", "6l", 0.376, 0.0136, 0.7071]], "relaxed_in": "r²SCAN+rVV10", "starting_structure": "a calculated one from the Alexandria database"}, "values": {"stable_charges": null, "transition_levels": null, "formation_energy_with_fermi_level_at_valence_band_top_eV": null, "formation_energy_with_fermi_level_in_mid_gap_eV": null}, "ground_state": {"method": "r²SCAN+rVV10", "program": "our DFT code", "energy_above_hull_meV_per_atom": 47, "magnetic_order_without_4f_moments": "none"}, "notes_on_the_results": {"notes": ["The band edges are HSE06's, by our DFT code, 4.7 eV apart. Aligned by the mean electrostatic potential, HSE06's valence-band top lies 0.45 eV below r²SCAN+rVV10's, and its conduction-band bottom 0.30 eV above r²SCAN+rVV10's, whose gap is 3.94 eV with the supercell's settings. The 4f electrons of Tm are held in the core, so any band edge, level or trapping that they would bring is left out. Unless it is said below, a deep level stays put while those edges move, so its depth changes by that edge's shift.", "The defect's levels aren't settled, since at a charge of −1 the whole cell rearranged. Started from the same rearrangement, the perfect supercell gains nothing that matters in PBEsol, so the rearrangement is the defect's own, and reaches too far for this cell.", "The study goes on without counting those runs of the defect, so none of the numbers below is settled. That leaves no calculated state at a charge of −1, though one there may be stable. It may lie far lower, so any formation energy below may be far too high, and any charge beyond those that were calculated is a guess. As the Fermi level rises through the gap, the defect's charge goes from +1 to 0. (+1/0) lies 3.69 eV above the valence-band top and 0.99 eV below the conduction-band bottom. A missing state could only deepen the donor level.", "At a charge of +1, its nearest Zn (at first 2.63 Å away) moves about 0.45 Å outwards, and its nearest Tm (at first 2.75 Å away) moves about 0.4 Å outwards. At a charge of 0, with one unpaired electron and 48% of the atoms' spin on one Zn, its nearest Zn (at first 2.63 Å away) moves about 0.2 Å inwards, and its nearest Tm (at first 2.75 Å away) moves about 0.2 Å outwards.", "Formation energy, not settled: 0.54 eV with the Fermi level in mid-gap (−1.81 eV at the valence-band top and 1.89 eV at the conduction-band bottom), under the conditions of growth that favour the defect most, with a chemical potential, counted from the element at 0 K, of −1.52 eV for Br, in equilibrium with elemental Zn and solid ZnBr₂ (structure by analogy). Under the conditions that favour it least, it costs 0.44 eV more. Where the energy is below zero, the defect would form until it had moved the Fermi level. The competing phases have Tm only as trivalent, so a real phase with another valence could raise the defect's least cost. These energies put the crystal 47 meV per atom above its competing phases of other formulas, so it is taken as level with them, which narrows the chemical potentials' range or fixes them.", "At a charge of 0 the defect can capture a hole from the valence-band top, which frees 3.69 eV. Its luminescence isn't settled, since its levels aren't, so these numbers are only for information. The atoms then move, by 19.3 amu^½ Å in mass-weighted distance, and give 2.11 eV to phonons, so the emission peaks at 1.59 eV. Of that relaxation, 0.34 eV is the correction for the cell's size, mostly for the ions' polarisation beyond it. The motion and its forces are only those within the cell. By the forces that set off that motion, the phonons' mean energy is 12 meV, and so the Huang–Rhys factor is 169. That makes the band 0.38 eV wide at half its height in the cold, and 0.78 eV at 300 K. The two states' parabolas cross 0.30 eV up, which is the classical barrier to capture without light. Any error in HSE06's gap passes into these energies.", "At a charge of −1 at least one starting structure didn't settle, or rearranged the whole cell, and is left out.", "These further numbers aren't settled. A state at a charge of −1 isn't counted, since the whole cell rearranged. If it is counted, then by r²SCAN+rVV10's own states, at +1, 0 and −1, (+1/−1) lies 1.43 eV below the conduction-band bottom."]}, "run_times": {"this_property": ["Our DFT code, r²SCAN single point, 2 runs (9 atoms): 9 s (48 k-points) and 17 s (150 k-points) on 4 vCPUs (Intel Xeon).", "Our DFT code, r²SCAN single point with band energies, 3 runs (9 atoms): from 12 s (48 k-points, bands at 10 k-points) to 17 s (48 k-points, bands at 33 k-points) on 4 vCPUs (Intel Xeon), summing to 41 s.", "Our DFT code, HSE06 single point with band energies, 2 runs (9 atoms, 3×3×3 k-mesh): 35 s (bands at 1 k-point) and 50 s (bands at 3 k-points) on 16 vCPUs (Intel Xeon).", "Our DFT code, r²SCAN DFPT Γ-point phonons, permittivity and Born charges with their ground state (9 atoms, 48 k-points, 4×4×4 k-mesh for the field's response in a reduced basis, 6×6×6 k-mesh for the sum of the electric susceptibility): 90 s on 16 vCPUs (AMD EPYC).", "pydefect, finite-size charge corrections, 10 runs: 2 to 3 s each on 4 vCPUs (Intel Xeon), summing to 26 s.", "Its runs, timed or not, include those on the perfect crystal, and any on an element, but not those behind its hull of competing phases."]}}